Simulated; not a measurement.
{"formula": "NaOsCl6", "space_group": "R-3", "property": "refractive index and optical absorption", "method": {"name": "r²SCAN+rVV10 by independent particles, moved to HSE06's gap, without excitons, local fields, phonons or spin–orbit coupling", "program": "dft", "known_error": "We have no test on magnets, and in our tests on 54 other crystals with direct gaps over 1.2 eV, it missed the refractive index measured below the gap by 3% on average."}, "notes": ["In a magnet one shift for all transitions is crude, and those within an ion's own shell, which colour many such crystals, are missing. If p, d or f levels of Os form a band edge, spin–orbit coupling mixes them, which can brighten a weak or forbidden transition, though not one that parity forbids, and can shrink the spread between polarisations.", "Spin–orbit coupling, which is left out, may change the gap and this spectrum.", "The onsets share the error of HSE06's gap. In our one test on a magnet of a 4d or 5d metal HSE06's gap was about 2 eV wider than the measured one, and in 44 magnetic insulators of 3d metals it missed by 0.7 eV on average.", "The remaining notes are on the crystal's structure and ground state.", "Without a U, the gap in r²SCAN+rVV10 of a compound with moments on an open d shell can be several times too narrow.", "With spin–orbit coupling a gap in r²SCAN+rVV10 is usually too narrow, so it needn't be nearer the real one than the gap without.", "The magnetic orders were compared without spin–orbit coupling, which is strong on Os, and can change which is lowest.", "r²SCAN+rVV10 can choose the wrong magnetic order, or give one to a crystal that really has none."], "caution": "Some of these results are doubtful; see the notes after them.", "values": {"refractive_index_at_long_wavelengths": 2.21, "electronic_permittivity": 4.87, "refractive_index_at_589_nm": 2.69, "refractive_index_at_589_nm_by_polarisation": {"across c": 2.69, "along c": 2.7}, "birefringence_at_long_wavelengths": 0.023, "birefringence_at_589_nm": 0.147, "abbe_number": null, "onset_of_direct_absorption_at_1_per_μm_eV": 2.17, "onset_above_band_gap_eV": 0.11, "onset_of_direct_absorption_at_10_per_μm_eV": 2.4, "direct_absorption_at_589_nm_per_μm": 0, "efficiency_of_an_ideal_solar_cell_0.5_μm_thick_by_direct_absorption_percent": 18.3}, "structure": {"cell": {"a": 6.222, "c": 17.326}, "sites": [["Na", "3a", 0, 0, 0], ["Os", "3b", 0, 0, 0.5], ["Cl", "18f", 0.0315, 0.3182, 0.4237]], "relaxed_in": "r²SCAN+rVV10", "starting_structure": "a calculated one, made by putting other elements into a structure from the Materials Project or the Crystallography Open Database and relaxing it with the learned potential PET-OMat"}, "ground_state": {"method": "r²SCAN+rVV10", "program": "dft", "energy_above_hull_meV_per_atom": 15, "magnetic_order": "antiferromagnetic"}, "notes_on_the_results": {"notes": ["Every transition is moved up by 0.98 eV, which makes the least direct gap 2.12 eV, as in HSE06. The band gap in HSE06 is 2.06 eV, and without phonons nothing is absorbed between the two.", "The transition across r²SCAN+rVV10's least direct gap is weak: its Kane energy 2|p|²/m is 0.04 eV, as a mean over polarisations (0.06 across c and 0.00 along c). No transition at that point up to 3.0 eV higher has a mean Kane energy of 1 eV.", "Some polarisation reaches 1 per μm at 2.14 eV, and at 2.24 eV all of them do, a spread of 0.10 eV. By axis, it is first reached at 2.18 eV across c and 2.17 eV along c.", "Up to 9 eV, the mean ε₂, smoothed by 0.1 eV, has peaks of 5.1 at 2.5 eV, 5.3 at 3.1 eV, 3.4 at 5.9 eV and 5.9 at 7.7 eV.", "The mean index doesn't rise from 656 nm to 486, where it is 2.49 and 1.77, so it has no Abbe number.", "Sunlight (AM1.5G) offers 13.2 mA/cm² above the band gap of 2.06 eV, of which a film 500 nm thick on a mirror, with no reflection at its front, absorbs 11.3 by direct transitions. With only the radiative loss of a perfect absorber with that gap, a film's efficiency would be 18.3%.", "The order of its spins splits polarisations that the given structure makes alike, so the spread of the onsets is unsure, and the birefringence may owe something to that order.", "The remaining notes are on the crystal's structure and ground state.", "The crystal lies 15 meV per atom above another structure of this formula, one from OQMD in space group P4_2/m."]}, "run_times": {"this_property": ["HSE06 single point with band energies (16 atoms, 18 k-points, bands at 9 k-points, spin-polarised): 31 s on 16 vCPUs (AMD EPYC 9R45).", "r²SCAN+rVV10 single point with independent-particle optics (16 atoms, 96 k-points, 24-point k-mesh for the optics, 149 bands, k·p interpolation between the k-points, spin-polarised): 68 s on 16 vCPUs (Intel Xeon).", "r²SCAN+rVV10 single point with independent-particle optics (16 atoms, 96 k-points, 1 k-point for the optics, 34 empty bands, spin-polarised): 55 s on 16 vCPUs (Intel Xeon).", "Together these used 41 vCPU-minutes."]}}